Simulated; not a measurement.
{"formula": "LaCuSe2", "space_group": "P2_1/c", "property": "Bader charges", "method": {"name": "r²SCAN+rVV10, with Bader's analysis of the density", "program": "our DFT code", "known_error": "In our tests on over 100 crystals, our DFT code's and VASP's mean charges of an element differed by 0.01 e in the median, and by about 0.3 e at most, in perchlorates, where our DFT code's match a calculation with all the electrons."}, "notes": ["Sites are numbered by element in the order of the structure's list, and are given only where an element's atoms differ by 0.05 e or more.", "A Bader charge is not an oxidation state: in a salt it's usually smaller, and in an alloy it also counts how the atoms share the space.", "Our own script averages the atoms' charges, and gives any maximum of the density on a bond between two like atoms of a non-metal or metalloid to those atoms.", "The remaining notes are on the crystal's structure and ground state.", "A crystal with this formula and space group has been made, but this one began from another, predicted structure, and needn't have the same arrangement of atoms.", "r²SCAN+rVV10 puts Cu's and Ag's filled d levels too high, so such a compound's gap is typically 0.6 to 1.1 eV too narrow, and can close."], "caution": "The crystal's structure or ground state is in some doubt; see the notes after the results.", "structure": {"cell": {"a": 6.796, "b": 7.114, "c": 8.148, "beta": 107.51}, "sites": [["La", "4e", 0.2704, 0.2143, 0.4436], ["Cu", "4e", 0.2411, 0.7363, 0.6755], ["Se", "4e", 0.06, 0.7079, 0.8828], ["Se", "4e", 0.5004, 0.0084, 0.2294]], "relaxed_in": "r²SCAN+rVV10", "starting_structure": "a calculated one from the Alexandria database"}, "values": {"mean_charges_e": {"La": 1.82, "Cu": 0.36, "Se": -1.09}, "charges_of_unlike_sites_e": {"Se1": -1.06, "Se2": -1.13}, "mean_basin_volumes_Å3": {"La": 21.9, "Cu": 14.3, "Se": 28.8}}, "ground_state": {"method": "r²SCAN+rVV10", "program": "our DFT code", "energy_above_hull_meV_per_atom": 46, "magnetic_order": "none"}, "notes_on_the_results": {"notes": ["The remaining notes are on the crystal's structure and ground state.", "The crystal's relaxation moved far from the starting structure.", "The crystal lies 46 meV per atom above another structure of this formula, a measured one (COD 1532579) in space group P2_1/c too but with its atoms arranged differently."]}, "run_times": {"this_property": ["Our DFT code, r²SCAN+rVV10 single point with Bader charges (16 atoms, 120 k-points): 26 s on 16 vCPUs (AMD EPYC)."]}}